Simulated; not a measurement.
{"fragment": "NH2NH", "formula": "H3N2", "covered_by": "CH2CHCH2*, 2 in the cell, or 1.8 a nm²", "face": "Ir(211)", "about": "Part of a network of reactions for the thermal atomic layer deposition of Ir on itself. The slab was cut from the crystal at rev-vdW-DF2's lattice (a = 3.859 Å), and is 8.5 Å thick, with its lowest 50% of atoms held. It has (111) terraces three atoms wide, between (100) steps. In rev-vdW-DF2's tests of this slab with Cl, CO and an adatom, a finer k-mesh than the energies' moved an energy of adsorption by up to 0.008 eV (0.4%), a wider cell (where the site was the same) by 0.009 eV (0.5%), and more held layers by 0.02 eV (1.2%), where the percentages are of those energies' mean size.", "method": "Plane-wave PAW DFT in our DFT code. rev-vdW-DF2 made the structures and vibrations, from starts that learned potentials proposed, and r²SCAN+rVV10, optB88-vdW and RPBE are single points on those structures. optB88-vdW is close kin to rev-vdW-DF2, so their agreement shows little. RPBE has no dispersion, so it binds large fragments too weakly, to the slab and to each other. A star marks what is adsorbed. Energies are electronic, with no zero-point energy unless they say so. PET-MAD ran with D3 dispersion. The slab is Ir72, with its lowest 36 atoms held, in a cell of 1.09 nm² by 25 Å, with a dipole correction. Its k-mesh is 2×2 shifted for structures and 3×3 shifted for energies, which are extrapolated from a Gaussian smearing of 0.2 eV. Each energy had a search for lower electronic states. rev-vdW-DF2's also tested for a magnet, and the other methods have spin only where it found one. In a bond or a structure the slab's atoms are marked (s) and the layer's (l), and z is from the slab's highest atom under the layer alone. Atoms count as bonded within 1.22 times the sum of their covalent radii plus 0.1 Å, and hollows of different stacking aren't told apart. Wavenumbers are with the slab held still, so by the reduced mass the stretch of a bond to one of its atoms is too low, by up to about half where that atom is much the lighter. The layer is held still too, so the stretch of a heavy atom's bond to one of its light atoms can be several times too low. The layer's copies are spectators, and whatever the equation names is added to them. Every structure has that same count, which stay whole on the slab but are arranged anew, and its energy is taken against the layer alone, as its own search arranged it, which needn't be the lowest way. What is added can squeeze the spectators into the rest of a small cell, which can cost more than on a wide face at this coverage. Only a metal atom that is added, bare or in a complex, may bond to spectators, and not if one of its ligands is their like. Any other bond to one counts as another species, and so as another step. Whether such a layer would form, or last at a process's temperature, isn't tested here.", "the_layer_alone_in_rev-vdW-DF2": {"copies_by_their_bonds": {"C to 1 Ir (×2); C to 2 Ir": 2}}, "known_errors": ["Against 9 binding energies of H, O and small molecules on Ru, Rh and Ir, derived from measurements, the mean absolute error was 0.33 eV (29% of the mean size) in rev-vdW-DF2, 0.49 (43%) in r²SCAN+rVV10, 0.33 (29%) in optB88-vdW and 0.29 (25%) in RPBE. In rev-vdW-DF2, all of them were too strong. RPBE's error is mostly that of NH₃ and two alkanes, which it binds too weakly or not at all. In rev-vdW-DF2, 7 differences between them of over 0.2 eV (0.61 on average) were 25% off, and 100% had the right sign. So rev-vdW-DF2 missed our pass mark (0.2 eV and 25%, with differences under 50% off and 85% right in sign). Trends between faces are barely tested. No measured case had a halogen, a precursor or a large ligand, or was on Mo or a compound.", "That check is of clean faces. Among spectators only two values were checked, water's binding among O on Ru and CO's barrier to burning among O on Rh (with 0.44 of a layer, against the measured 0.5), and the mean absolute error was 0.18 eV (20% of the mean size) in rev-vdW-DF2, 0.33 (37%) in r²SCAN+rVV10, 0.18 (21%) in optB88-vdW and 0.27 (30%) in RPBE. These are too few for a pass.", "A lower arrangement may exist. A fragment that is no step's reactant has seldom had such a start.", "Of 161 random states and tops on covered faces, a search twice as long from another seed found one lower by over 0.1 eV for 29 (18%), by 1.12 eV at most, and only a higher one for 25. It found one for 1 of the 2 that had none.", "In 14 random cases with no spin in the narrower cells, VASP's r²SCAN+rVV10 gave the saddles' heights over their two ends within 0.008 eV of this program's on average (1.0% of their mean size), and 0.04 eV at worst."], "search": "The learned potential PET-MAD relaxed 68 starts, and then 32 changes to the lowest. Some were set aside, as it bonded to a spectator (4 starts). Another learned potential relaxed the lowest again. DFT relaxed 5 of the proposed structures.", "reaction": "2 NH3(g) → NH2NH* + 1.5 H2(g)", "its_energy_eV": {"covered": {"rev-vdW-DF2": 0.35, "r²SCAN+rVV10": 0.35, "optB88-vdW": 0.36, "RPBE": 1.31, "range": "0.96 eV, 162% of their mean size (0.01 eV without RPBE)", "signs": "agree"}, "clean": {"rev-vdW-DF2": 0.06, "r²SCAN+rVV10": -0.01, "optB88-vdW": 0.1, "RPBE": 1.05}}, "rise_from_the_clean_face_eV": {"rev-vdW-DF2": 0.3, "r²SCAN+rVV10": 0.35, "optB88-vdW": 0.26, "RPBE": 0.27, "range": "0.09 eV, 31% of their mean size (0.09 eV without RPBE)", "signs": "agree"}, "in_rev-vdW-DF2": {"bonded": "N to 1 Ir (×2)", "bonded_on_the_clean_face": "N to 2 Ir; N to 1 Ir", "bonds_to_the_slab_Å": {"N1–Ir(s)": [2.01], "N3–Ir(s)": [2.14]}, "own_bonds_Å": {"N1–H2": 1.03, "N1–N3": 1.45, "N3–H4": 1.03, "N3–H5": 1.03}, "bader_charge_e": -0.15, "bader_charges_e": {"N1": -0.62, "H2": 0.36, "N3": -0.67, "H4": 0.39, "H5": 0.4}, "work_function_eV": {"the_layer_alone": 4.35, "with_it": 4.03}, "wavenumbers_cm-1": "90 162 221 422 477 596 657 875 1087 1158 1360 1527 3237 3295 3358", "to_the_nearest_spectators_Å": ["H4–H(l) 2.31", "N1–H(l) 2.54"], "structure_Å": "N1 0.00 0.00 1.68; H2 0.90 0.49 1.71; N3 -1.04 1.01 1.70; H4 -1.57 0.93 2.58; H5 -0.65 1.96 1.61; Ir(s) -0.19 -1.04 -0.02; Ir(s) -2.25 0.67 -0.02; H(l) -3.46 2.26 2.56; H(l) 1.15 -2.09 2.56"}, "run_times": ["a search for a fragment's layers with the learned potential PET-MAD (136 atoms): 4,141 s on 16 vCPUs (AMD EPYC).", "anneals by molecular dynamics, and relaxations with a learned potential, and not DFT (88 atoms): 62 s on one shared H100.", "relaxations with a learned potential, and not DFT, 2 runs (88 to 93 atoms): 1 to 2 s each on one shared H100.", "rev-vdW-DF2 relaxation of a slab in our DFT code, 9 runs (88 to 93 atoms): 135 to 674 s each on 16 vCPUs (AMD EPYC, Intel Xeon).", "rev-vdW-DF2 single point on a slab in our DFT code, with a search for lower electronic states, 5 runs (88 to 93 atoms): 65 to 674 s each on 16 vCPUs (AMD EPYC, Intel Xeon).", "a search for a fragment's poses with the learned potential PET-MAD (77 atoms): 147 s on 16 vCPUs (Intel Xeon).", "a search for a fragment's poses among spectators with the learned potential PET-MAD (93 atoms): 356 s on 16 vCPUs (Intel Xeon).", "r²SCAN+rVV10 single point on a slab in our DFT code, with a search for lower electronic states, 2 runs (88 to 93 atoms): 243 to 364 s each on 16 vCPUs (AMD EPYC, Intel Xeon).", "optB88-vdW single point on a slab in our DFT code, with a search for lower electronic states, 2 runs (88 to 93 atoms): 118 to 123 s each on 16 vCPUs (Intel Xeon).", "RPBE single point on a slab in our DFT code, with a search for lower electronic states, 2 runs (88 to 93 atoms): 40 to 62 s each on 16 vCPUs (AMD EPYC).", "rev-vdW-DF2 force constants of an adsorbate by finite differences in our DFT code (93 atoms): 443 s on 16 vCPUs (AMD EPYC)."]}